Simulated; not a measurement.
{"formula": "PtSb2", "space_group": "Pa-3", "property": "sound speeds, the Debye temperature, and rough estimates of the thermal conductivity", "method": {"name": "Christoffel's equation for sound, starting from the crystal as relaxed in optB88-vdW", "program": "VASP 6.6.1", "run_in": "optB88-vdW", "by_quantity": ["Debye temperature, longitudinal speed of sound, transverse speed of sound: optB88-vdW, from the elastic constants"], "in_general": "The elastic constants, from strained cells in the ground state's own method, give the speeds and the Debye temperature. Cahill's model gives the conductivity of a glass, and Slack's formula a rough one for the crystal, with no scattering calculated and the anharmonicity guessed from Poisson's ratio. In our test on 51 measured crystals, with r²SCAN's elastic constants, Slack's was typically off by a factor of 2.6, either way. The ground state's own program gives the stresses. Our own scripts fit the elastic constants to them, and apply the published formulas."}, "structure": {"cell": {"a": 6.57}, "sites": [["Pt", "4a", 0, 0, 0], ["Sb", "8c", 0.3749, 0.3749, 0.3749]], "relaxed_in": "optB88-vdW", "starting_structure": "a measured one from the Crystallography Open Database"}, "values": {"longitudinal_sound_speed_of_a_polycrystal_in_km/s": 4.12, "shear_sound_speed_of_a_polycrystal_in_km/s": 2.3, "Debye_mean_of_the_sound_speeds_in_km/s": 2.54, "highest_sound_speed_in_any_direction_in_km/s": 4.47, "lowest_sound_speed_in_any_direction_in_km/s": 2.03, "acoustic_impedance_of_a_polycrystal_in_MRayl": 42.3, "Debye_temperature_from_the_elastic_constants_in_K": 263, "least_lattice_thermal_conductivity_at_300_K_by_Cahill's_model_in_W/(m_K)": 0.56, "lattice_thermal_conductivity_at_300_K_by_Slack's_formula_in_W/(m_K)": null}, "notes_on_the_results": {"notes": ["Sound, from the elastic constants by VASP's optB88-vdW: in a polycrystal 4.12 km/s lengthwise and 2.30 in shear, from a bulk modulus of 102 GPa, a shear modulus of 54.1 GPa and a density of 10.27 g/cm³. Its acoustic impedance is 42.3 MRayl.", "The three waves' speeds in km/s are 4.47, 2.03 and 2.03 along a. Over all directions they range from 2.03 to 4.47.", "Debye temperature: 263 K, from a mean speed of 2.54 km/s, which is over the single crystal's directions and weights the slowest waves most.", "Cahill's model gives 0.56 W/(m K) at 300 K for the conductivity that its lattice would have as a glass, which is roughly the least that it could have.", "In optB88-vdW it is a metal, whose electrons carry and scatter heat, so Slack's estimate is left out."]}, "run_times": {"this_calculation": ["The learned potential PET-OMat, finite-difference Hessian to precondition DFT's relaxation, 2 runs (12 atoms): 7 s each on 4 vCPUs (AMD EPYC).", "VASP, optB88-vdW relaxation in a fixed cell for the elastic constants, 2 runs (12 atoms, 9×9×9 k-mesh): 49 min (3 steps) and 60 min (5 steps) on 16 vCPUs (AMD EPYC).", "Together these used 29 vCPU-hours."]}}